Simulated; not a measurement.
{"formula": "KCa4(BO3)3", "space_group": "Ama2", "property": "point defect", "of": {"defect": "La on Ca's site", "site": ["Ca", "4a", 0, 0, 0.469]}, "method": {"name": "HSE06 supercell at one k-point, with the atoms held where r²SCAN left them after a search in PBEsol, and corrected for its size", "program": "VASP 6.6.1, with our DFT code for the band gap and the permittivities, and pydefect 0.10.1 for the correction"}, "notes": ["Where La has a partly filled d or f shell, its levels are less sure, since its structures and spins come from semilocal functionals, and a hybrid too can misplace such a shell.", "This La has its usual valence at a charge of +1, so at −1 the last electrons may be trapped on the host's atoms beside it. Only the nearest neighbours are listed, so longer bonds may be left out.", "The remaining notes are on the crystal's structure and ground state.", "The gap in r²SCAN is typically 20 to 30% too narrow, by our tests."], "caution": "Some of these results are doubtful; see the notes after them.", "structure": {"cell": {"a": 10.602, "b": 11.477, "c": 6.508}, "sites": [["K", "4b", 0.25, 0.0812, 0.0005], ["Ca", "4a", 0, 0, 0.469], ["Ca", "4b", 0.25, 0.3468, 0.2413], ["Ca", "8c", 0.0288, 0.2866, 0.6102], ["B", "4a", 0, 0, 0.8963], ["B", "4b", 0.25, 0.1211, 0.4438], ["B", "4b", 0.25, 0.3267, 0.8184], ["O", "4a", 0, 0, 0.1063], ["O", "4b", 0.25, 0.0342, 0.586], ["O", "4b", 0.25, 0.3523, 0.6134], ["O", "8c", 0.0264, 0.3983, 0.2909], ["O", "8c", 0.1376, 0.1657, 0.3636], ["O", "8c", 0.1379, 0.3087, 0.924]], "relaxed_in": "r²SCAN", "starting_structure": "a measured one from the Crystallography Open Database"}, "values": {"host_band_gap_eV": 6.49, "stable_charges": null, "transition_levels": [{"charges": "+1/-1", "above_valence_band_eV": null, "below_conduction_band_eV": null}]}, "ground_state": {"method": "r²SCAN", "program": "our DFT code", "energy_above_hull_meV_per_atom": 0, "magnetic_order": "none"}, "notes_on_the_results": {"notes": ["Charges from +1 to −1 were calculated, in a supercell of 102 atoms whose images lie 10.6 Å apart. There, at one mean-value k-point, away from Γ, VASP relaxed 13 defect structures with PBEsol, and then, with r²SCAN, the best at each charge that the defect held. A relaxation stops, often at its first step in the second functional, once it is predicted to gain under 4 meV more in the first or 8 meV in the second, and that gain is counted. One that runs out of steps may have up to 50 meV left. The size correction (after Kumagai and Oba) uses a static permittivity of 9 to 25 by axis. Of three sites it is on the one that is lowest at a charge of +1, by 0.39 and 0.49 eV in PBEsol. Its other charges were started only there, and on another site its levels may differ.", "VASP then ran HSE06 on three of the defect's structures and on the perfect cell, with the atoms held. Those are the states that were stable in r²SCAN or might become so, with any other spin that lay lowest in PBEsol but that neither of the two could hold, and the hybrid hasn't tested any other charge. The valence-band top is the perfect cell's highest level, moved by r²SCAN's step from its k-point to the true top, and the gap of 6.5 eV is HSE06's by our DFT code.", "The study in r²SCAN has these doubts. At a charge of 0 the electron settles on La, whose empty 4f levels r²SCAN puts too low, so that charge's energy and levels aren't settled. Whether a charge more negative than 0 is stable isn't known, since that turns on an energy that this method can't give. The hybrid ran only on its structures, so a level beside a charge of 0 isn't settled here either.", "As the Fermi level rises through the gap, the defect's charge seems to go from +1 to −1. (+1/−1) isn't settled: at a charge of 0, the study in r²SCAN, with self-interaction taken out, traps its electron, and the hybrid binds it less than that study does, and by under 0.6 eV if at all, on a structure from that study. Whatever that state's energy, the charges +1 and −1 cross 5.73 eV above the valence-band top and 0.76 eV below the conduction-band bottom, so the donor level is at least that deep. The charge of −1 may not be stable at all, since the state at a charge of 0 may lie lower.", "Counting from the valence-band top, the study from r²SCAN's energies, in the same gap, has (+1/0) at 5.20 eV; (0/−1) unsettled at 6.12 eV. That study's energy at a charge of 0 isn't plain r²SCAN's, whose self-interaction tends to spread a carrier. The trapped electron's energy is taken from its orbital, as calculated in the same structure without that carrier. Not all of that study's levels are settled.", "At a charge of +1, it has 9 O at 2.36 to 2.68 Å and 1 B at 2.87 Å, where Ca had 9 O at 2.36 to 2.79 Å and 1 B at 2.78 Å. At a charge of −1, it has 9 O at 2.40 to 2.84 Å and 2 B at 2.71 to 2.89 Å, where Ca had 9 O at 2.36 to 2.79 Å and 1 B at 2.78 Å, and one B atom has moved 0.7 Å off its site.", "With self-interaction taken out, the study in r²SCAN traps an electron 1.29 eV from the conduction-band bottom, at a charge of 0. Methods can differ by half an eV or more on such a carrier, even on one structure.", "These further numbers aren't settled. A state at a charge of 0 isn't counted, since a carrier is bound less than in r²SCAN with its self-interaction taken out. If it is counted, then by HSE06's own states, at +1, 0 and −1, (+1/0) lies 0.26 eV inside the conduction band.", "HSE06 often makes so wide a gap too narrow, by a few tenths of an eV or, in the widest, by over 2 eV, so levels may lie further from one edge or both than is given, and one just inside the true gap may be missed."], "on_the_method": {"known_error": "Twenty donors' levels were 0.13 eV from measured ones on average, but the eight deeper than 0.1 eV were 0.3 off and the worst 1.2."}}, "run_times": {"this_property": ["Our DFT code, r²SCAN single point (34 atoms, 24 k-points): 20 s on 4 vCPUs (AMD EPYC).", "Our DFT code, HSE06 single point with band energies (34 atoms, 18 k-points, bands at 3 k-points): 2.5 min on 16 vCPUs (AMD EPYC).", "Our DFT code, r²SCAN single point with band energies (34 atoms, 75 k-points, bands at 4 k-points): 12 s on 16 vCPUs (AMD EPYC).", "Our DFT code, r²SCAN DFPT Γ-point phonons, permittivity and Born charges with their ground state (34 atoms, 24 k-points, further k-points of its own for the field's response): 1.7 min on 16 vCPUs (AMD EPYC).", "pydefect, finite-size charge corrections, 22 runs: 2 to 4 s each on 4 vCPUs, summing to 53 s.", "Its runs, timed or not, include those on the perfect crystal, and the semilocal search for the defect's structures."]}}